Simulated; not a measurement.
{"formula": "CaGeS2", "space_group": "Pmn2_1", "property": "electric field gradients and quadrupole couplings", "method": {"name": "r²SCAN", "program": "dft", "known_error": "In our tests on 74 crystals, 83 quadrupole couplings of various elements lay typically 10% from the measured ones, and within 25% four times in five, though small ones can be far off."}, "notes": ["The gradients are for atoms at rest. Vzz is the tensor's principal value of largest size. A coupling is the size of eQVzz/h, for the isotope's tabulated quadrupole moment Q (Stone, IAEA, INDC(NDS)-0833, 2021). A site's number counts its element's sites in the structure's order.", "The remaining notes are on the crystal's structure and ground state.", "The gap in r²SCAN is typically 20 to 30% too narrow, by our tests."], "values": {"sites": {"Ca": {"Vzz_1e21_V_per_m2": 1.18, "asymmetry": 0.6, "isotope": "43Ca", "quadrupole_coupling_size_MHz": 1.17, "highest_NQR_line_MHz": 0.24}, "Ge": {"Vzz_1e21_V_per_m2": 6.44, "asymmetry": 0.36, "isotope": "73Ge", "quadrupole_coupling_size_MHz": 30.5, "highest_NQR_line_MHz": 5.03}, "S1": {"Vzz_1e21_V_per_m2": -6.23, "asymmetry": 0.72, "Vzz_axis": "at 85° to its shortest bond (to Ge)", "isotope": "33S", "quadrupole_coupling_size_MHz": 10.5, "highest_NQR_line_MHz": 5.66}, "S2": {"Vzz_1e21_V_per_m2": 4.34, "asymmetry": 0.32, "Vzz_axis": "along b (along its bonds to Ca and Ge)", "isotope": "33S", "quadrupole_coupling_size_MHz": 7.28, "highest_NQR_line_MHz": 3.7}}}, "structure": {"cell": {"a": 3.887, "b": 11.238, "c": 4.052}, "sites": [["Ca", "2a", 0, 0.1291, 0], ["Ge", "2a", 0, 0.6233, 0.017], ["S", "2a", 0, 0.3813, 0.91], ["S", "2a", 0, 0.873, 0.0028]], "relaxed_in": "r²SCAN", "starting_structure": "a calculated one from the Open Quantum Materials Database"}, "ground_state": {"method": "r²SCAN", "program": "dft", "energy_above_hull_meV_per_atom": 121, "magnetic_order": "none"}, "notes_on_the_results": {"notes": ["By Löwdin's projections, S1's p orbital along the axis of Vzz holds 1.63 electrons, and the two across it 1.46 each on average; S2's p orbital along the axis of Vzz holds 1.55 electrons, and the two across it 1.67 each on average. These counts move charge from anions to cations, so they compare only between sites with like neighbours, and to about 0.03 electron. In our tests an imbalance of under 0.2 electron followed the gradient poorly."]}, "run_times": {"this_property": ["r²SCAN single point with electric field gradients (8 atoms, 240 k-points): 15 s on 4 vCPUs (AMD EPYC).", "r²SCAN single point (8 atoms, 240 k-points): 18 s on 4 vCPUs (AMD EPYC).", "Together these used 2.2 vCPU-minutes."]}}